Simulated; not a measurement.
{"material": "amorphous B₂Hf₂O₇ on InP", "family": "amorphous insulators on silicon, germanium and other cubic channels", "design": {"channel": "InP", "host": "Hf", "guest": "B", "share": 0.5, "nitrogen": 0}, "what": "one cell of amorphous B₂Hf₂O₇", "formula": "Hf20B20O70", "method": "Quenched from the melt with the learned potential PET-MAD, which also gave the vibrations, and relaxed with its cell in r²SCAN (our DFT code). The gap with vibrations is from one snapshot, so its difference from the gap at rest is noisy. A gap is at Γ. It passes over one filled level for every 20 anions, and up to as many empty ones that are spread over fewer than ten atoms. The optical permittivity is from r²SCAN in VASP.", "check_against_measurements": {"summary": "This method failed its check, against internal photoemission from one group on 12 channels and photoemission from seven groups on silicon. Between channels, a change in the insulator's conduction edge over the channel's valence edge was 0.68 eV off (root mean square), where 0.5 was allowed and predicting no change gives 0.70. A change of insulator was 0.69 eV off for electrons, against 0.64, and 0.87 for holes, against 0.92. Without silica, both were about twice as far off as predicting no change. Against internal photoemission, the conduction edges of insulators other than silica lay 0.5 eV too low on silicon, on average, and 0.5 eV too high on germanium. Barriers for holes were 0.7 eV too high on average, and Al₂O₃'s and HfO₂'s on silicon 0.9 to 2.3 eV too high. Nine of the alloy channels weren't compared, SiGe among them. The channel's gap, which the barrier for electrons subtracts, is unchecked, as are the density, the permittivity and the bonds.", "properties": {}}, "caveats": ["By our own rule, a cell is partly crystallised if its cations' strongest Bragg peak is over half a perfect crystal's. Glassy ones have 0.15 to 0.4 of it, and some lie between.", "The hybrid's gaps of these glasses can miss those of real films by about 2 eV either way. Silica's is 9.9 eV against a measured 8.9 (Afanas'ev and Stesmans, 2000)."], "quench_ps": 14.7, "partly_crystallised": false, "density_g_cm3": 5.459, "optical_permittivity_zz": 2.986, "gap_ev": {"r2scan": 4.991, "hse06": 6.112, "dielectric_dependent_pbe0": 7.679, "dielectric_dependent_pbe0_with_vibrations": 7.083}, "cations": {"B": {"anions_around": 3.1, "median_bond_angstrom": 1.378}, "Hf": {"anions_around": 6.05, "median_bond_angstrom": 2.097}}, "largest_force_left_ev_angstrom": 0.056, "structure_from_learned_potential": {"lattice_angstrom": [[11.479, 0.0, 0.0], [0.0, 11.479, 0.0], [0.0, 0.0, 11.479]], "sites_fractional": [["O", 0.568, 0.3131, 0.2284], ["B", 0.2984, 0.5006, 0.7398], ["O", 0.8023, 0.8815, 0.8663], ["O", 0.0129, 0.8953, 0.8284], ["B", 0.9613, 0.8772, 0.421], ["O", 0.1428, 0.461, 0.2229], ["B", 0.6753, 0.5843, 0.8906], ["O", 0.333, 0.9448, 0.1201], ["O", 0.4052, 0.2479, 0.6686], ["Hf", 0.0324, 0.4781, 0.3591], ["O", 0.5813, 0.767, 0.185], ["Hf", 0.5702, 0.2858, 0.5333], ["O", 0.6676, 0.7234, 0.6258], ["Hf", 0.995, 0.2593, 0.7657], ["O", 0.3573, 0.6471, 0.3045], ["O", 0.1517, 0.8886, 0.0362], ["O", 0.7269, 0.0037, 0.7105], ["Hf", 0.9138, 0.7509, 0.8408], ["B", 0.3325, 0.0595, 0.0935], ["O", 0.2783, 0.47, 0.6194], ["O", 0.7116, 0.0728, 0.9636], ["B", 0.2758, 0.2157, 0.959], ["B", 0.6688, 0.8162, 0.1269], ["O", 0.6839, 0.4051, 0.3911], ["Hf", 0.8142, 0.6746, 0.533], ["O", 0.5395, 0.9504, 0.6855], ["O", 0.5078, 0.7602, 0.7876], ["O", 0.2993, 0.7458, 0.0771], ["B", 0.6627, 0.0096, 0.0526], ["Hf", 0.8789, 0.0366, 0.8225], ["O", 0.8933, 0.7251, 0.6763], ["O", 0.6486, 0.3214, 0.7276], ["Hf", 0.5265, 0.6891, 0.325], ["O", 0.458, 0.0461, 0.3924], ["O", 0.4663, 0.6425, 0.4948], ["Hf", 0.6553, 0.2179, 0.8769], ["O", 0.648, 0.8919, 0.0358], ["Hf", 0.9329, 0.7306, 0.1969], ["O", 0.2745, 0.0966, 0.9895], ["Hf", 0.5496, 0.4425, 0.1007], ["O", 0.6049, 0.1289, 0.5941], ["B", 0.6736, 0.3065, 0.3051], ["Hf", 0.2681, 0.6027, 0.1611], ["O", 0.6012, 0.535, 0.2516], ["O", 0.1393, 0.2329, 0.6681], ["O", 0.2048, 0.837, 0.3756], ["O", 0.0385, 0.6122, 0.8594], ["Hf", 0.2747, 0.278, 0.5459], ["Hf", 0.0905, 0.3882, 0.0602], ["O", 0.3893, 0.4959, 0.1017], ["O", 0.1565, 0.4078, 0.4761], ["O", 0.2206, 0.2891, 0.0308], ["O", 0.7712, 0.2984, 0.2266], ["B", 0.6261, 0.4343, 0.7117], ["O", 0.3556, 0.9187, 0.5311], ["O", 0.2108, 0.504, 0.8161], ["O", 0.6419, 0.5516, 0.996], ["O", 0.4599, 0.8402, 0.3829], ["O", 0.687, 0.6161, 0.411], ["O", 0.0399, 0.1171, 0.8844], ["O", 0.9243, 0.5286, 0.523], ["O", 0.6289, 0.0577, 0.156], ["O", 0.5921, 0.3202, 0.9885], ["B", 0.1236, 0.8054, 0.3029], ["O", 0.9465, 0.338, 0.332], ["O", 0.2066, 0.1415, 0.4746], ["B", 0.2623, 0.8578, 0.0716], ["Hf", 0.4994, 0.6272, 0.6657], ["B", 0.6643, 0.5143, 0.3519], ["O", 0.3338, 0.7264, 0.6508], ["O", 0.6381, 0.5291, 0.7851], ["O", 0.95, 0.321, 0.127], ["O", 0.0115, 0.9475, 0.4952], ["O", 0.8332, 0.2093, 0.8367], ["O", 0.2091, 0.9836, 0.7036], ["B", 0.0522, 0.628, 0.977], ["Hf", 0.1071, 0.0622, 0.5891], ["B", 0.426, 0.9436, 0.4358], ["Hf", 0.5241, 0.1389, 0.262], ["O", 0.4087, 0.5205, 0.7682], ["O", 0.9188, 0.5889, 0.2834], ["O", 0.3877, 0.1413, 0.1552], ["O", 0.1284, 0.5641, 0.0368], ["O", 0.1195, 0.7129, 0.2287], ["O", 0.3144, 0.8957, 0.8726], ["O", 0.8682, 0.804, 0.4354], ["O", 0.6465, 0.2101, 0.3831], ["O", 0.5811, 0.4634, 0.6046], ["B", 0.0888, 0.4996, 0.8036], ["B", 0.6221, 0.0365, 0.659], ["B", 0.2013, 0.5053, 0.5328], ["Hf", 0.1593, 0.977, 0.8861], ["O", 0.955, 0.099, 0.6751], ["O", 0.1841, 0.6106, 0.4844], ["O", 0.9053, 0.3642, 0.6538], ["O", 0.0508, 0.5053, 0.685], ["O", 0.7825, 0.7951, 0.1595], ["O", 0.3201, 0.249, 0.8553], ["B", 0.8866, 0.3161, 0.2298], ["B", 0.4111, 0.2137, 0.7829], ["O", 0.7431, 0.6799, 0.8671], ["O", 0.9698, 0.7017, 0.0229], ["B", 0.9573, 0.4635, 0.6233], ["Hf", 0.6632, 0.8319, 0.7638], ["Hf", 0.3154, 0.7402, 0.473], ["Hf", 0.3728, 0.8838, 0.7169], ["O", 0.5018, 0.1519, 0.8262], ["O", 0.0098, 0.8613, 0.3046], ["O", 0.4225, 0.3, 0.4534], ["O", 0.0421, 0.4, 0.8774]]}, "structure_after_r2scan": {"lattice_angstrom": [[11.183, 0.112, 0.34], [0.112, 11.834, -0.029], [0.34, -0.029, 11.289]], "sites_fractional": [["O", 0.5681, 0.3147, 0.2273], ["B", 0.2994, 0.5019, 0.7436], ["O", 0.7878, 0.8733, 0.8676], ["O", 0.0068, 0.8981, 0.8347], ["B", 0.9574, 0.8953, 0.4172], ["O", 0.1499, 0.4764, 0.2239], ["B", 0.6871, 0.572, 0.8775], ["O", 0.3138, 0.9416, 0.1337], ["O", 0.4041, 0.2408, 0.6615], ["Hf", 0.0404, 0.4892, 0.3687], ["O", 0.5947, 0.7392, 0.1608], ["Hf", 0.5729, 0.278, 0.534], ["O", 0.668, 0.7085, 0.6004], ["Hf", 0.9893, 0.2538, 0.7778], ["O", 0.3575, 0.6563, 0.2977], ["O", 0.1481, 0.8831, 0.0273], ["O", 0.7428, 0.9946, 0.7005], ["Hf", 0.9124, 0.7539, 0.8371], ["B", 0.3092, 0.0554, 0.1177], ["O", 0.2837, 0.4678, 0.623], ["O", 0.7056, 0.0704, 0.9595], ["B", 0.2703, 0.2035, 0.9666], ["B", 0.6707, 0.8233, 0.133], ["O", 0.6801, 0.3989, 0.3904], ["Hf", 0.8252, 0.6731, 0.5102], ["O", 0.5561, 0.945, 0.6612], ["O", 0.5172, 0.7633, 0.7731], ["O", 0.3085, 0.7525, 0.0618], ["B", 0.6508, 0.0212, 0.0602], ["Hf", 0.8687, 0.0316, 0.8325], ["O", 0.8753, 0.7466, 0.6675], ["O", 0.6402, 0.3219, 0.7298], ["Hf", 0.5336, 0.6805, 0.3124], ["O", 0.4803, 0.0322, 0.3987], ["O", 0.4642, 0.632, 0.4866], ["Hf", 0.6407, 0.2132, 0.8728], ["O", 0.6392, 0.9069, 0.0597], ["Hf", 0.9333, 0.752, 0.2159], ["O", 0.2567, 0.0946, 0.0122], ["Hf", 0.5532, 0.4365, 0.0954], ["O", 0.6262, 0.1306, 0.597], ["B", 0.6743, 0.3038, 0.3001], ["Hf", 0.2723, 0.6175, 0.1526], ["O", 0.6054, 0.5244, 0.2473], ["O", 0.1392, 0.2266, 0.668], ["O", 0.1998, 0.8365, 0.3914], ["O", 0.0198, 0.6059, 0.87], ["Hf", 0.2696, 0.2712, 0.5412], ["Hf", 0.1093, 0.4003, 0.0586], ["O", 0.3943, 0.5048, 0.0954], ["O", 0.1622, 0.4077, 0.4791], ["O", 0.2402, 0.294, 0.0344], ["O", 0.7789, 0.3001, 0.2193], ["B", 0.621, 0.4314, 0.7064], ["O", 0.3627, 0.9092, 0.5287], ["O", 0.2063, 0.5055, 0.8238], ["O", 0.6653, 0.5212, 0.9817], ["O", 0.4796, 0.8309, 0.378], ["O", 0.6968, 0.6051, 0.3999], ["O", 0.0317, 0.1147, 0.8948], ["O", 0.9225, 0.5263, 0.5369], ["O", 0.6057, 0.0836, 0.1528], ["O", 0.5587, 0.3069, 0.9868], ["B", 0.1292, 0.8196, 0.3053], ["O", 0.9404, 0.3662, 0.3311], ["O", 0.2111, 0.1387, 0.4677], ["B", 0.2594, 0.8586, 0.0674], ["Hf", 0.5018, 0.6252, 0.6575], ["B", 0.6664, 0.505, 0.3485], ["O", 0.3347, 0.7268, 0.654], ["O", 0.6449, 0.5283, 0.7694], ["O", 0.969, 0.33, 0.1265], ["O", 0.998, 0.9604, 0.4981], ["O", 0.8236, 0.2064, 0.8403], ["O", 0.2042, 0.9756, 0.699], ["B", 0.0388, 0.6324, 0.9863], ["Hf", 0.1069, 0.0596, 0.5882], ["B", 0.4436, 0.9316, 0.434], ["Hf", 0.5008, 0.1548, 0.2797], ["O", 0.4093, 0.5264, 0.7721], ["O", 0.931, 0.6215, 0.3255], ["O", 0.3548, 0.1311, 0.1896], ["O", 0.1244, 0.5762, 0.041], ["O", 0.1261, 0.731, 0.2283], ["O", 0.3282, 0.9225, 0.8693], ["O", 0.8672, 0.8179, 0.4227], ["O", 0.6519, 0.2084, 0.3778], ["O", 0.5719, 0.4534, 0.6002], ["B", 0.0817, 0.497, 0.8116], ["B", 0.6395, 0.0318, 0.6483], ["B", 0.2069, 0.5017, 0.5381], ["Hf", 0.1572, 0.9825, 0.8857], ["O", 0.9554, 0.1012, 0.6848], ["O", 0.1865, 0.6041, 0.4898], ["O", 0.9066, 0.3645, 0.6677], ["O", 0.049, 0.5063, 0.6922], ["O", 0.7818, 0.8202, 0.181], ["O", 0.299, 0.2144, 0.8479], ["B", 0.8933, 0.3293, 0.2278], ["B", 0.4018, 0.197, 0.7749], ["O", 0.7464, 0.6706, 0.8591], ["O", 0.9597, 0.7107, 0.0361], ["B", 0.9552, 0.4623, 0.6358], ["Hf", 0.6801, 0.823, 0.7359], ["Hf", 0.3159, 0.7363, 0.4749], ["Hf", 0.3851, 0.8823, 0.712], ["O", 0.4961, 0.1395, 0.8163], ["O", 0.0194, 0.8867, 0.2994], ["O", 0.4278, 0.273, 0.4382], ["O", 0.0402, 0.3984, 0.8837]]}, "run_times": ["r²SCAN and HSE06 on the channel's crystal in our DFT code (8 atoms): 28 s on 16 vCPUs (AMD EPYC).", "melt, quench and vibrations of the glass with PET-MAD, 6 runs (110 atoms): 899 to 1,088 s each on 4 vCPUs (Intel Xeon).", "r²SCAN relaxation of the glass in our DFT code, 6 runs (110 atoms): 247 to 1,365 s each on 16 vCPUs (AMD EPYC, Intel Xeon).", "levels of the glass in our DFT code, once with HSE06 and twice with dielectric-dependent PBE0, 6 runs (110 atoms): 320 to 625 s each on 16 vCPUs (AMD EPYC, Intel Xeon).", "melt and quench of the insulator on the channel with PET-MAD, 10 runs (254 atoms): 606 to 1,537 s each on 16 vCPUs (AMD EPYC, Intel Xeon).", "r²SCAN relaxation of the stack in our DFT code, 10 runs (254 atoms): 384 to 1,019 s each on 16 vCPUs (Intel Xeon)."]}